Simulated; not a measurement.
{"formula": "Nb12InAl3", "space_group": "Pmmm", "property": "electric field gradients and quadrupole couplings", "method": {"name": "r²SCAN", "program": "dft", "known_error": "In our tests on 74 crystals, 83 quadrupole couplings of various elements lay typically 10% from the measured ones, and within 25% four times in five, though small ones can be far off."}, "notes": ["The gradients are for atoms at rest. Vzz is the tensor's principal value of largest size. A coupling is the size of eQVzz/h, for the isotope's tabulated quadrupole moment Q (Stone, IAEA, INDC(NDS)-0833, 2021). A site's number counts its element's sites in the structure's order.", "Spin–orbit coupling is left out, which can move the gradients at and beside In. In our tests it moved some heavy elements' by next to nothing, and Bi's in Bi₂Se₃ by over half."], "caution": "Some of these results are doubtful; see the notes after them.", "values": {"sites": {"Nb1": {"Vzz_1e21_V_per_m2": 15.2, "asymmetry": 0.26, "isotope": "93Nb", "quadrupole_coupling_size_MHz": 118, "highest_NQR_line_MHz": 19.5}, "Nb2": {"Vzz_1e21_V_per_m2": 13.3, "asymmetry": 0.1, "isotope": "93Nb", "quadrupole_coupling_size_MHz": 103, "highest_NQR_line_MHz": 17.1}, "Nb3": {"Vzz_1e21_V_per_m2": 11.7, "asymmetry": 0.26, "isotope": "93Nb", "quadrupole_coupling_size_MHz": 90.4, "highest_NQR_line_MHz": 15.0}, "Nb4": {"Vzz_1e21_V_per_m2": 17.6, "asymmetry": 0.03, "isotope": "93Nb", "quadrupole_coupling_size_MHz": 136, "highest_NQR_line_MHz": 22.7}, "Nb5": {"Vzz_1e21_V_per_m2": 11.3, "asymmetry": 0.18, "isotope": "93Nb", "quadrupole_coupling_size_MHz": 87.2, "highest_NQR_line_MHz": 14.5}, "In": {"Vzz_1e21_V_per_m2": -1.32, "asymmetry": 0.84, "isotope": "115In", "quadrupole_coupling_size_MHz": 24.7, "highest_NQR_line_MHz": 3.88}, "Al1": {"Vzz_1e21_V_per_m2": -0.41, "asymmetry": 0.47, "Vzz_axis": "along c", "isotope": "27Al", "quadrupole_coupling_size_MHz": 1.46, "highest_NQR_line_MHz": 0.42}, "Al2": {"Vzz_1e21_V_per_m2": -0.08, "asymmetry": 0.43, "Vzz_axis": "along a", "isotope": "27Al", "quadrupole_coupling_size_MHz": 0.297, "highest_NQR_line_MHz": 0.086}}}, "structure": {"cell": {"a": 5.202, "b": 5.243, "c": 10.408}, "sites": [["Nb", "2i", 0.239, 0, 0], ["Nb", "2j", 0.2588, 0, 0.5], ["Nb", "2r", 0, 0.5, 0.1321], ["Nb", "2r", 0, 0.5, 0.3739], ["Nb", "4v", 0.5, 0.2451, 0.2575], ["In", "1f", 0.5, 0.5, 0], ["Al", "1h", 0.5, 0.5, 0.5], ["Al", "2q", 0, 0, 0.2499]], "relaxed_in": "r²SCAN", "starting_structure": "a calculated one from the Materials Project"}, "ground_state": {"method": "r²SCAN", "program": "dft", "energy_above_hull_meV_per_atom": 34, "magnetic_order": "none"}, "notes_on_the_results": {"notes": ["By Löwdin's projections, Al1's p orbital along the axis of Vzz holds 0.82 electrons, and the two across it 0.81 each on average; Al2's p orbital along the axis of Vzz holds 0.80 electrons, and the two across it 0.80 each on average. These counts move charge from anions to cations, so they compare only between sites with like neighbours, and to about 0.03 electron. In our tests an imbalance of under 0.2 electron followed the gradient poorly.", "At Nb1, Nb2, Nb3, Nb4, Nb5 and In, a coarser mesh of k-points may change the gradient by up to a quarter, or by 0.04 × 10²¹ V/m² where it is small.", "Where the asymmetry is near 1, Vzz's sign and axis say little."]}, "run_times": {"this_property": ["r²SCAN single point with electric field gradients, 2 runs (16 atoms): 6 s (320 k-points) and 24 s (648 k-points) on 16 vCPUs.", "r²SCAN single point (16 atoms, 320 k-points): 27 s on 16 vCPUs (Intel Xeon).", "Together these used 15 vCPU-minutes."]}}